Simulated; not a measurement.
{"formula": "C26H32N4O8Zn", "space_group": "P-1", "property": "Seebeck coefficient against doping and temperature", "of": {"carriers": "holes"}, "method": {"name": "Boltzmann equation at a constant relaxation time, on HSE06's bands with spin–orbit coupling, as our own script fitted them to its levels and r²SCAN's", "program": "The DFT code and BoltzTraP2 26.3.1", "known_error": "In our only tests with gaps over 1 eV in r²SCAN, on three oxides and TiCoSb, whose gaps reach 2.2 eV, it fell short of all 14 measured coefficients, typically by a third. Our checks add no k-points between the lines that a note describes, so a value can occasionally be off by several times what they show, above all where many bands cross near an edge, as in a supercell."}, "notes": ["Each mass is that of one parabolic band with as many holes and the same conductivity or Seebeck coefficient.", "While one sign of carrier conducts, the coefficient depends on how the relaxation time changes with energy, and not on its length. The second set of values has scattering in proportion to the density of states, which in doped crystals missed measurements by more, nearly always falling short, and sometimes had the wrong sign.", "The highest power factor is sought among the dopings of 10¹⁷ to 10²¹ per cm³ that give the coefficient the carriers' own sign, and leave the Fermi level within 0.5 eV of the gap.", "Doping only moves the Fermi level in the static crystal's bands, which is crude at 10²¹ per cm³. Phonon drag and polarons are left out, and whether the crystal can be so doped or so heated isn't calculated.", "The remaining notes are on the crystal's structure and ground state.", "The gap in r²SCAN+rVV10 is typically 20 to 30% too narrow, by our tests."], "caution": "Some of these results are doubtful; see the notes after them.", "structure": {"cell": {"a": 8.346, "b": 8.918, "c": 9.899, "alpha": 67.62, "beta": 64.34, "gamma": 77.55}, "sites": [["N", "2i", 0.1267, 0.1559, 0.0273], ["N", "2i", 0.2562, 0.9481, 0.8419], ["H", "2i", 0.0164, 0.3804, 0.9312], ["H", "2i", 0.1029, 0.3761, 0.0679], ["H", "2i", 0.093, 0.4817, 0.3025], ["H", "2i", 0.1484, 0.8007, 0.7117], ["H", "2i", 0.1405, 0.085, 0.1318], ["H", "2i", 0.1417, 0.0734, 0.3505], ["H", "2i", 0.2114, 0.6004, 0.8026], ["H", "2i", 0.2646, 0.0114, 0.7287], ["H", "2i", 0.285, 0.2619, 0.7899], ["H", "2i", 0.2832, 0.7065, 0.9773], ["H", "2i", 0.349, 0.7527, 0.4164], ["H", "2i", 0.3938, 0.2283, 0.9187], ["H", "2i", 0.4266, 0.7536, 0.7744], ["H", "2i", 0.391, 0.9265, 0.9834], ["H", "2i", 0.4668, 0.2355, 0.5158], ["H", "2i", 0.5134, 0.0231, 0.7796], ["Zn", "1a", 0, 0, 0], ["C", "2i", 0.0275, 0.3088, 0.0445], ["C", "2i", 0.1271, 0.7899, 0.2813], ["C", "2i", 0.1578, 0.7168, 0.8229], ["C", "2i", 0.1863, 0.4847, 0.3505], ["C", "2i", 0.2164, 0.6319, 0.3517], ["C", "2i", 0.2448, 0.1802, 0.4238], ["C", "2i", 0.2739, 0.3427, 0.4156], ["C", "2i", 0.2916, 0.7749, 0.8565], ["C", "2i", 0.3025, 0.1765, 0.8971], ["C", "2i", 0.3348, 0.6357, 0.4149], ["C", "2i", 0.3795, 0.0125, 0.8738], ["C", "2i", 0.3973, 0.3491, 0.4731], ["C", "2i", 0.4325, 0.496, 0.4718], ["O", "2i", 0.0449, 0.7894, 0.2008], ["O", "2i", 0.1469, 0.9134, 0.3042], ["O", "2i", 0.1521, 0.186, 0.3418], ["O", "2i", 0.3039, 0.0532, 0.4968]], "relaxed_in": "r²SCAN+rVV10", "starting_structure": "a measured one from the Crystallography Open Database"}, "values": {"net_doping_per_cm3": [1e+18, 1e+19, 1e+20, 1e+21], "seebeck_coefficient_microvolt_per_K": {"300 K": [697, 498, 297, 71], "600 K": [698, 499, 298, 71], "900 K": [700, 501, 301, 76]}, "seebeck_coefficient_with_scattering_by_density_of_states_microvolt_per_K": {"300 K": [701, 503, 302, 73], "600 K": [699, 501, 300, 73], "900 K": [713, 515, 315, 102]}, "seebeck_coefficient_by_axis_microvolt_per_K": {"best conducting": {"300 K": [697, 498, 298, 71], "600 K": [698, 499, 298, 71], "900 K": [698, 499, 298, 72]}, "second": {"300 K": [null, null, null, null], "600 K": [null, null, null, null], "900 K": [785, 586, 390, 233]}, "third": {"300 K": [null, null, null, null], "600 K": [null, null, null, null], "900 K": [null, null, null, null]}}, "conductivity_over_relaxation_time_1e18_per_ohm_m_s": {"300 K": [0.0016, 0.016, 0.15, 1.2], "600 K": [0.00089, 0.0089, 0.086, 0.63], "900 K": [0.00061, 0.0061, 0.059, 0.43]}, "conductivity_over_relaxation_time_by_axis_1e18_per_ohm_m_s": {"best conducting": {"300 K": [0.0046, 0.046, 0.45, 3.4], "600 K": [0.0026, 0.026, 0.25, 1.8], "900 K": [0.0018, 0.018, 0.17, 1.3]}, "second": {"300 K": [null, null, null, null], "600 K": [null, null, null, null], "900 K": [3.7e-05, 0.00037, 0.0037, 0.03]}, "third": {"300 K": [null, null, null, null], "600 K": [null, null, null, null], "900 K": [null, null, null, null]}}, "fermi_level_below_the_valence_band_top_eV": {"300 K": [-0.18, -0.12, -0.06, 0.01], "600 K": [-0.39, -0.27, -0.15, -0.01], "900 K": [-0.59, -0.41, -0.23, -0.03]}, "conductivity_mass_in_electron_masses": {"300 K": [18, 18, 18, 24], "600 K": [32, 32, 33, 45], "900 K": [46, 46, 48, 66]}, "seebeck_mass_in_electron_masses": {"300 K": [4.8, 4.8, 4.6, 2.4], "600 K": [2.4, 2.4, 2.3, 1.2], "900 K": [1.7, 1.6, 1.6, 0.88]}, "highest_power_factor_over_relaxation_time_1e10_W_per_m_K2_s": {"300 K": 1.7, "600 K": 0.96, "900 K": 0.67}, "doping_at_that_power_factor_per_cm3": {"300 K": 3e+20, "600 K": 3e+20, "900 K": 3e+20}, "seebeck_coefficient_at_that_power_factor_microvolt_per_K": {"300 K": 199, "600 K": 208, "900 K": 207}, "gap_of_these_bands_eV": 3.35}, "ground_state": {"method": "r²SCAN+rVV10", "program": "dft", "energy_above_hull_meV_per_atom": 139, "magnetic_order": "none"}, "notes_on_the_results": {"notes": ["The holes are so heavy that they may hop rather than move in bands, which the calculation assumes.", "The bands are r²SCAN's, corrected by a fit to HSE06's own levels at 48 k-points. Near the edges the fit misses a point that is left out of it by about 13 meV, on average.", "The bands have a gap of 3.35 eV, against a gap of 2.19 eV in r²SCAN with spin–orbit coupling.", "Within 0.3 eV of their top, the valence bands have maxima at the zone-boundary point k = (0.5, 0, 0.5) (one valley). Here k is in the reciprocal axes of the conventional cell. Valleys with a barrier of under 15 meV between them count as one. Where two bands cross, the interpolation can make the crossing look like a valley.", "The sums count the calculated bands' states within 1.2 eV of the band edges, with BoltzTraP2's limit on the Fermi function's argument (fd._FD_XMAX) set to 60. For the second set, our script finds the mean squared velocity at each energy in bins of 0.005 meV, on up to eight randomly shifted k-meshes.", "BoltzTraP2 interpolated the bands from 424 k-points that symmetry leaves distinct, and misses further points near the edges by about 1 meV. The crystal's lattice planes lie up to 8.4 Å apart, so each k-point near a band edge was put on a line of 12 across the zone, at right angles to those planes. As a check, the sums were repeated with lines of half as many, and with a Fourier series that is smoother from one line to the next, each time with other random shifts. That changes the given tables of Seebeck coefficients and conductivities by 1% or less, with a coefficient's size taken as at least 86 μV/K and at most 500. The values along an axis are null wherever it conducts under 2% as well as the best, since the fit's errors of a few meV can exceed the bands' own dispersion along it.", "The values without an axis are for grains of all orientations side by side. In so low a symmetry the axes are the conductivity's principal ones, which are found anew at each doping and temperature. It can conduct under 5% as well along the second and along the third as it does at best, so the coefficient there is of little use.", "The remaining notes are on the crystal's structure and ground state.", "Its volume ends 6% smaller than in the measured structure from which it began. The calculation leaves out thermal and zero-point expansion."]}, "run_times": {"this_property": ["r²SCAN single point, 2 runs (71 atoms): 11 s (18 k-points) and 26 s (72 k-points) on 16 vCPUs (AMD EPYC).", "r²SCAN single point with band energies, 3 runs (71 atoms, 18 k-points): from 17 s (bands at 15 k-points) to 44 s (bands at 98 k-points) on 16 vCPUs (AMD EPYC), summing to 79 s.", "r²SCAN+SOC single point with band energies, 5 runs (71 atoms, 18 k-points): from 22 s (bands at 6 k-points) to 1.8 min (bands at 62 k-points) on 16 vCPUs (Intel Xeon), summing to 5.8 min.", "Gaussian-process model of a hybrid's correction to the bands, 4 runs: 1 s each on 4 vCPUs (Intel Xeon), summing to 4 s.", "HSE06+SOC single point with band energies, 7 runs (71 atoms, 8 k-points, bands at 6 k-points, light settings): 2.1 to 4.8 min each on 32 vCPUs (Intel Xeon), summing to 23 min.", "r²SCAN+SOC single point with band energies, 4 runs (71 atoms, 18 k-points): from 2.2 min to 4.2 min (both of those: bands at 70 k-points) on 16 vCPUs (Intel Xeon), summing to 12 min.", "BoltzTraP2, band interpolation and Boltzmann transport, 3 runs (71 atoms, 9 bands): from 9 s (424 irreducible k-points) to 15 s (214 irreducible k-points) on 4 vCPUs (AMD EPYC), summing to 36 s.", "BoltzTraP2, band interpolation and search for valleys (71 atoms, 9 bands, 151 irreducible k-points): 2 s on 4 vCPUs (AMD EPYC).", "Together these used 18 vCPU-hours."]}}